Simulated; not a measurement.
{"series": "Knocking atoms off amorphous Si₂N₂O with 1.7 NH₂, 3.4 OH and 3.4 NH per nm², along the normal", "what_changes": "the kicked atoms", "about": "These values are gathered from the members' own records, and the series may have further members that aren't given here. A pair of members is compared in the methods that have both. The methods disagree on it if two put it in opposite orders, each by more than any stated margin, and it's otherwise too close to tell if one is within that margin. Signs are counted likewise. A percentage is null where the mean size is within the margin. Agreement between methods doesn't show that they're right.", "quantities": [{"quantity": "the least kick that takes it off, in eV", "methods_and_checks": ["Molecular dynamics in r²SCAN in VASP, on few k-points, with each threshold found to within 3%. Where surfaces are compared, each has one site, chosen for its few bonds to the host, and beside a foreign atom if any is. It needn't be the easiest site. A group's atoms all get the same velocity, and the threshold for a recoil of just one of them could be quite different. A sample was searched again in other functionals. Three thresholds in r²SCAN were checked against electron-beam damage. A threshold's largest part is the energy to free an atom, which was checked by 24 elements' cohesive energies, without zero-point or spin–orbit terms. In r²SCAN those are a mean of 0.36 eV (6%) off, and the differences between elements 0.51 eV (25%), of which 94% have the right sign. The three thresholds meet the marks that were set beforehand, and those differences miss theirs, of 20%. Neither check has a surface of this sort, so it's unchecked."], "members": [{"member": "H from atom 109, with 1 bond to O", "note": "After a weaker kick it comes back while moving fast sideways, and might then bounce off.", "r²SCAN": 7.18}, {"member": "H from atom 113, with 1 bond to N", "r²SCAN": 5.5}, {"member": "NH from atom 84, with 2 bonds to Si", "r²SCAN": 10.4}, {"member": "NH₂ from atom 112, with 1 bond to Si", "r²SCAN": 5.55}, {"member": "O from atom 77, with 2 bonds to Si", "note": "Its own record lists doubts.", "r²SCAN": 16.6}, {"member": "OH from atom 110, with 1 bond to Si", "r²SCAN": 7.38}, {"member": "Si(NH₂) from atom 83, with 3 bonds to N and O", "note": "After a weaker kick it comes back while moving fast sideways, and might then bounce off.", "r²SCAN": 21.0}, {"member": "Si(OH) from atom 81, with 3 bonds to N and O", "note": "Si(NH)(OH) leaves. Its own record lists doubts.", "r²SCAN": 21.0}]}, {"quantity": "the frozen removal energy, in eV", "methods_and_checks": ["In VASP, on few k-points. The energy to take the kicked atoms far away with every atom frozen, theirs and the slab's, as single points on the r²SCAN structure. The slab and the free atoms are each neutral, and each the lowest that a few starting spins led to. The other methods start from r²SCAN's electronic states, and only rVV10 has long-range dispersion. Nothing relaxes, so it's more than a desorption energy. It can't be measured."], "members": [{"member": "H from atom 109, with 1 bond to O", "r²SCAN": 5.34, "r²SCAN+rVV10": 5.36, "PBEsol": 5.37, "RPBE": 4.97, "HSE06": 5.46}, {"member": "H from atom 113, with 1 bond to N", "r²SCAN": 5.05, "r²SCAN+rVV10": 5.07, "PBEsol": 5.35, "RPBE": 4.95, "HSE06": 5.11}, {"member": "NH from atom 84, with 2 bonds to Si", "r²SCAN": 7.4, "r²SCAN+rVV10": 7.5, "PBEsol": 7.68, "RPBE": 6.73, "HSE06": 7.37}, {"member": "NH₂ from atom 112, with 1 bond to Si", "r²SCAN": 4.97, "r²SCAN+rVV10": 5.06, "PBEsol": 5.32, "RPBE": 4.67, "HSE06": 5.04}, {"member": "O from atom 77, with 2 bonds to Si", "note": "Its own record lists doubts.", "r²SCAN": 9.54, "r²SCAN+rVV10": 9.6, "PBEsol": 9.73, "RPBE": 8.81, "HSE06": 9.32}, {"member": "OH from atom 110, with 1 bond to Si", "r²SCAN": 6.0, "r²SCAN+rVV10": 6.08, "PBEsol": 6.33, "RPBE": 5.55, "HSE06": 5.93}, {"member": "Si(NH₂) from atom 83, with 3 bonds to N and O", "r²SCAN": 14.38, "r²SCAN+rVV10": 14.61, "PBEsol": 14.28, "RPBE": 12.83, "HSE06": 14.51}, {"member": "Si(OH) from atom 81, with 3 bonds to N and O", "note": "Its own record lists doubts.", "r²SCAN": 13.7, "r²SCAN+rVV10": 13.93, "PBEsol": 13.88, "RPBE": 12.28, "HSE06": 13.8}], "agreement": {"margin": 0.1, "all methods": {"on_each_member's_sign": {"agree": 8, "disagree": 0}, "on_each_pair's_order": {"agree": 25, "disagree": 0, "too_close_to_tell": 3}}, "r²SCAN+rVV10 against r²SCAN": {"on_each_member's_sign": {"agree": 8, "disagree": 0}, "on_each_pair's_order": {"agree": 27, "disagree": 0, "too_close_to_tell": 1}, "mean_difference": 0.104, "mean_absolute_difference_as_percent_of_the_mean_size": 1.3, "mean_absolute_difference_in_changes_between_members_as_percent_of_their_mean_size": 2.2}, "PBEsol against r²SCAN": {"on_each_member's_sign": {"agree": 8, "disagree": 0}, "on_each_pair's_order": {"agree": 25, "disagree": 0, "too_close_to_tell": 3}, "mean_difference": 0.195, "mean_absolute_difference_as_percent_of_the_mean_size": 2.7, "mean_absolute_difference_in_changes_between_members_as_percent_of_their_mean_size": 4.1}, "RPBE against r²SCAN": {"on_each_member's_sign": {"agree": 8, "disagree": 0}, "on_each_pair's_order": {"agree": 26, "disagree": 0, "too_close_to_tell": 2}, "mean_difference": -0.699, "mean_absolute_difference_as_percent_of_the_mean_size": 8.4, "mean_absolute_difference_in_changes_between_members_as_percent_of_their_mean_size": 13.8}, "HSE06 against r²SCAN": {"on_each_member's_sign": {"agree": 8, "disagree": 0}, "on_each_pair's_order": {"agree": 27, "disagree": 0, "too_close_to_tell": 1}, "mean_difference": 0.02, "mean_absolute_difference_as_percent_of_the_mean_size": 1.2, "mean_absolute_difference_in_changes_between_members_as_percent_of_their_mean_size": 3.1}}}]}